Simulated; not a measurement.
{"material": "amorphous W₆₈Co₁₂Si₁₂Zr₈", "nominal_atomic_percent": {"Co": 12.0, "Si": 12.0, "W": 68.0, "Zr": 8.0}, "how_its_cells_were_made": "The learned potential PET-OMat-S 1.0 cooled 6 melts of about 100 atoms (starting temperature 3100 to 3600 K) at 34 to 40 K/ps, with its pressure corrected to DFT's, to 45% of their starting temperature, and then to 300 K in a few ps. VASP, in r²SCAN at one k-point, with collinear spin from a ferromagnetic start, then relaxed each glass's atoms and volume at 0 K. So fast a quench leaves more disorder than a real glass has, and the composition may really crystallise or unmix.", "cell": "Number 2 of 6. One cell's values scatter about the glass's.", "atoms_in_the_cell": {"Co": 12, "Si": 12, "W": 68, "Zr": 8}, "structure": {"method": "A learned potential's quench, relaxed in r²SCAN by VASP.", "cubic_cell_side_angstrom": 11.609, "positions_angstrom": {"Co": [[7.45, 10.62, 5.91], [2.79, 9.24, 1.85], [5.7, 5.76, 7.92], [10.86, 2.79, 2.6], [1.86, 11.42, 2.33], [8.74, 4.25, 2.73], [9.51, 10.26, 10.97], [1.33, 5.52, 8.73], [1.92, 6.93, 10.67], [8.37, 2.88, 0.43], [11.51, 8.84, 10.4], [0.29, 6.1, 0.9]], "Si": [[8.19, 0.43, 10.63], [1.03, 4.25, 2.21], [2.73, 0.2, 6.11], [6.81, 2.44, 10.53], [7.29, 6.17, 2.69], [10.23, 5.78, 2.34], [9.02, 3.98, 5.24], [0.91, 7.84, 8.42], [0.75, 6.65, 3.19], [7.04, 3.4, 3.96], [1.13, 8.22, 0.7], [8.62, 8.24, 10.59]], "W": [[10.4, 1.24, 0.08], [2.53, 4.97, 4.28], [6.25, 3.42, 1.54], [8.16, 6.68, 8.58], [7.9, 1.53, 5.47], [3.55, 7.3, 8.67], [5.71, 0.47, 9.67], [3.9, 5.26, 10.25], [11.49, 3.34, 9.35], [6.13, 7.41, 10.02], [1.58, 6.56, 6.26], [6.53, 4.73, 10.1], [10.68, 3.85, 0.43], [4.73, 2.25, 4.2], [11.5, 8.75, 6.05], [5.5, 3.96, 6.0], [8.32, 10.77, 1.59], [6.97, 8.11, 1.11], [7.69, 4.07, 7.52], [3.27, 0.42, 8.62], [4.17, 2.44, 11.13], [0.47, 10.69, 0.35], [7.78, 1.31, 8.14], [10.16, 7.45, 4.29], [6.5, 0.02, 3.73], [2.23, 9.53, 10.04], [0.92, 3.88, 6.64], [6.53, 10.05, 11.15], [6.04, 8.31, 7.32], [0.69, 11.02, 5.04], [3.48, 10.7, 3.96], [5.09, 5.09, 3.61], [3.52, 11.28, 11.58], [7.68, 8.71, 3.6], [9.04, 3.84, 9.71], [2.43, 3.08, 8.96], [10.08, 8.92, 8.47], [2.52, 8.15, 4.22], [8.57, 1.61, 2.66], [9.85, 11.22, 6.7], [11.3, 4.6, 4.44], [3.47, 3.71, 1.84], [4.76, 9.71, 9.18], [4.91, 7.64, 2.95], [11.09, 0.32, 2.55], [1.32, 0.98, 10.2], [0.75, 1.36, 7.17], [6.34, 0.84, 0.84], [5.13, 2.96, 8.53], [9.43, 10.63, 4.14], [2.8, 6.33, 1.59], [8.7, 8.57, 6.31], [10.53, 1.65, 4.83], [3.3, 2.51, 6.46], [1.41, 1.88, 1.03], [10.26, 0.42, 9.14], [5.46, 9.25, 4.94], [0.43, 9.31, 3.15], [1.61, 4.34, 11.23], [4.13, 8.24, 0.01], [0.68, 10.58, 8.09], [4.37, 6.77, 5.77], [5.32, 10.08, 1.95], [9.98, 2.61, 7.25], [7.65, 10.08, 8.67], [4.04, 1.09, 2.08], [5.39, 5.83, 0.8], [3.42, 4.96, 7.38]], "Zr": [[8.39, 5.76, 0.27], [1.73, 2.04, 3.99], [7.3, 6.25, 5.41], [10.33, 5.83, 7.06], [10.04, 8.4, 1.44], [5.36, 0.13, 6.69], [10.86, 6.31, 10.13], [2.99, 9.32, 6.87]]}}, "density": {"method": "The volume that VASP's r²SCAN gave after the learned potential's quench.", "known_error": "Against 31 measured amorphous metals it was 3% high on average, and its root-mean-square error in a change was 9%.", "g_per_cm3": 15.2}}